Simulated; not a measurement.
{"formula": "RhF4", "space_group": "P2_1/c", "property": "relaxed structure and formation energy", "method": {"name": "r²SCAN+rVV10", "program": "dft", "known_error": "On layered crystals in our tests, it missed measured formation enthalpies by 0.08 eV per atom and volumes by 1.9% on average; but in 131 F-rich crystals, r²SCAN+rVV10, mostly without a U, made every volume smaller than the measured one, by 6% on average. Its competing phases and elements may have used any of our builds. Put on one zero, their energies agreed within 0.13 meV per atom in nine of ten, but about one magnetic run in fifty ended in another state."}, "notes": ["The hull is built from a list of measured and predicted phases of these elements, in the same method. Most of those were relaxed by a learned potential and then loosely by DFT, which in a few left the potential's cell as it was.", "In our tests the cohesive energies of 22 transition metals missed by 0.4 eV per atom on average, and a compound carries its elements' errors in proportion.", "A label such as F1 counts that element's sites, in the structure's order.", "The formation energy is relative to fcc Rh and F₂ molecules.", "Its gap is called direct or indirect in the zone of the magnetic cell, which is twice as large as the crystal's primitive cell and folds its bands.", "Without a U, the gap in r²SCAN+rVV10 of a compound with moments on an open d shell can be several times too narrow.", "The calculation leaves out spin–orbit coupling, which is strong on Rh, and can change or remove the moments, and with them the order and any gap.", "r²SCAN+rVV10 can choose the wrong magnetic order, or give one to a crystal that really has none."], "structure": {"cell": {"a": 5.455, "b": 4.623, "c": 5.436, "beta": 118.87}, "sites": [["Rh", "2a", 0, 0, 0], ["F", "4e", 0.1716, 0.238, 0.3449], ["F", "4e", 0.3153, 0.7332, 0.6435]], "relaxed_in": "r²SCAN+rVV10", "before_relaxation": {"source": "a calculated one from the Alexandria database", "space_group": "P2_1/c", "cell": {"a": 5.854, "b": 4.817, "c": 5.526, "beta": 117.15}, "sites": [["Rh", "2a", 0, 0, 0], ["F", "4e", 0.1567, 0.2491, 0.3265], ["F", "4e", 0.3027, 0.7156, 0.6455]]}}, "values": {"formation_energy_eV_per_atom": -1.627, "energy_above_hull_meV_per_atom": 40, "cohesive_energy_eV_per_atom": 3.5, "band_gap_eV": 0.22, "gap_is_direct": false, "least_direct_gap_eV": 0.25, "density_g_per_cm3": 4.95, "volume_Å3_per_atom": 12.01, "magnetic_order": "antiferromagnetic", "kind_of_order_is_decided_in_this_method": true, "net_moment_μB_per_formula_unit": 0.0, "dimensions_of_bonding": 2, "is_polar": false, "nearest_neighbours_Å": {"Rh–F": 1.85}, "neighbours": {"Rh": "6 F (2 at 1.85, 2 at 1.95 and 2 at 1.98 Å) [RhF₆ octahedron]", "F1": "2 Rh at 1.95 and 1.98 Å (130° apart)", "F2": "1 Rh at 1.85 Å"}, "shortest_distances_of_other_pairs_Å": {"Rh–Rh": 3.57}, "lowest_mixture_of_other_formulas": [{"formula": "RhF5", "space_group": "P2_1/c", "share_of_atoms": 0.6, "formation_energy_eV_per_atom": -1.552, "structure_is_from": "the Materials Project"}, {"formula": "RhF3", "space_group": "R-3c", "share_of_atoms": 0.4, "formation_energy_eV_per_atom": -1.832, "structure_is_from": "the Materials Project"}], "energy_above_that_mixture_meV_per_atom": 37}, "notes_on_the_results": {"notes": ["DFT reaches this structure both by itself and after a learned potential has taken the relaxation's first steps. No distortion of lower symmetry was looked for, except any that an order of spins or orbitals brings, so the crystal may be unstable against one.", "Through its 6 F, Rh shares corners with 4 Rh (Rh–F–Rh 130°).", "The strongest bonds, judged by their lengths, form layers, and the shortest contact between those is F–F at 2.77 Å.", "The crystal lies 40 meV per atom above another structure of this formula, one built by analogy with a form of IrF₄, in space group Fdd2. That structure has a formation energy of −1.666 eV per atom and 12.1 Å³ per atom, and is listed with 10 atoms in its primitive cell. On its own mesh of k-points, that structure's gap is 0.2 eV in r²SCAN+rVV10 (a full calculation may find another magnetic order, and a gap that differs by about 1 eV)."]}, "run_times": {"relaxation_and_ground_state": ["The learned potential PET-MAD, first guess at the structure, which DFT may not use (10 atoms): 17 s on 4 vCPUs (AMD EPYC).", "r²SCAN+rVV10 single point, 3 runs (10 atoms): from 9 s (216 k-points, light settings) to 17 s (100 k-points, spin-polarised) on 4 vCPUs (AMD EPYC), summing to 42 s.", "r²SCAN+rVV10 single point, 18 runs (spin-polarised, light settings): from 6 s (10 atoms, 216 k-points) to 27 s (20 atoms, 108 k-points) on 16 vCPUs (AMD EPYC), summing to 3.4 min.", "r²SCAN+rVV10 relaxation, 7 runs (spin-polarised): from 7 s (10 atoms, 120 k-points, 2 steps) to 41 s (20 atoms, 360 k-points, 5 steps) on 16 vCPUs (AMD EPYC), summing to 2.5 min.", "r²SCAN+rVV10 single point with band energies, 2 runs (20 atoms, 360 k-points, spin-polarised): 21 s (bands at 14 k-points) and 31 s (bands at 155 k-points) on 16 vCPUs (AMD EPYC).", "Together these used 1.9 vCPU-hours."]}}